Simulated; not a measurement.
{"formula": "Sc12MgCo6", "space_group": "Im-3", "property": "relaxed structure and formation energy", "method": {"name": "r²SCAN", "program": "dft", "known_error": "On magnetic metals in our tests, it missed measured formation enthalpies by 0.08 eV per atom and volumes by 2% on average. Its competing phases and elements may have used any of our builds. Put on one zero, their energies agreed within 0.13 meV per atom in nine of ten, but about one magnetic run in fifty ended in another state."}, "notes": ["A learned potential took the relaxation's first steps, and DFT finished it. No distortion of lower symmetry was looked for, except any that an order of spins or orbitals brings, so the crystal may be unstable against one.", "The hull is built from a list of measured and predicted phases of these elements, in the same method. Most of those were relaxed by a learned potential and then loosely by DFT, which in a few left the potential's cell as it was.", "In our tests the cohesive energies of 22 transition metals missed by 0.4 eV per atom on average, and a compound carries its elements' errors in proportion.", "The states at the Fermi level are averaged over about 0.1 eV.", "The formation energy is relative to hcp Sc (ferromagnetic in r²SCAN, unlike the real metal; the moments lower that metal by about 40 meV per Sc atom), hcp Mg and ferromagnetic fcc Co (lower in r²SCAN than its usual form).", "Our list of phases has no other structure of this formula, so none was compared.", "r²SCAN puts the magnetic metals Cr, Fe and Co too low in energy beside many of their compounds, so one that has been made can seem unstable, most of all where that element is among its competing phases. In our tests, the formation energies of CoSb, Co₂P, Zr₂Co, HfCo₂, FeGe, FeSi and Cr₃Si lay about 0.1 to 0.2 eV per atom above measured ones, but those of Pt's alloys with Cr or Fe (CrPt₃, FePt, FePt₃ and Fe₃Pt) lay about as far below.", "r²SCAN can give a metal moments that are too large, or that the real one lacks, and can choose the wrong order."], "values": {"formation_energy_eV_per_atom": -0.117, "energy_above_hull_meV_per_atom": 89, "cohesive_energy_eV_per_atom": 4.24, "band_gap_eV": 0.0, "states_at_fermi_level_per_eV_per_atom": 0.92, "unenhanced_sommerfeld_coefficient_mJ_per_K2_per_mol_of_atoms": 2.17, "density_g_per_cm3": 4.13, "volume_Å3_per_atom": 19.44, "magnetic_order": "ferrimagnetic", "kind_of_order_is_decided_in_this_method": true, "net_moment_μB_per_formula_unit": 0.34, "dimensions_of_bonding": 3, "is_polar": false, "nearest_neighbours_Å": {"Co–Co": 2.15, "Sc–Co": 2.47, "Sc–Mg": 3.24}, "neighbours": {"Sc": "4 Co (1 at 2.47, 2 at 2.76 and 1 at 3.19 Å), 1 Mg at 3.24 Å and 10 Sc at 3.29 to 3.63 Å", "Mg": "12 Sc at 3.24 Å [icosahedron]", "Co": "1 Co at 2.15 Å and 8 Sc (2 at 2.47, 4 at 2.76 and 2 at 3.19 Å)"}, "lowest_mixture_of_other_formulas": [{"formula": "ScCo", "space_group": "Pm-3m", "share_of_atoms": 0.421, "formation_energy_eV_per_atom": -0.295, "structure_is_from": "the Materials Project"}, {"formula": "Sc3MgCo2", "space_group": "P4/mmm", "share_of_atoms": 0.316, "formation_energy_eV_per_atom": -0.259, "structure_is_from": "OQMD"}, {"formula": "Sc", "share_of_atoms": 0.263}], "energy_above_that_mixture_meV_per_atom": 89}, "structure": {"cell": {"a": 9.039}, "sites": [["Sc", "24g", 0, 0.1965, 0.2994], ["Mg", "2a", 0, 0, 0], ["Co", "12e", 0.1188, 0, 0.5]], "relaxed_in": "r²SCAN", "before_relaxation": {"source": "a calculated one from the Alexandria database", "space_group": "Im-3", "cell": {"a": 9.03}, "sites": [["Sc", "24g", 0, 0.1979, 0.299], ["Mg", "2a", 0, 0, 0], ["Co", "12e", 0.12, 0, 0.5]]}}, "run_times": {"relaxation_and_ground_state": ["The learned potential PET-OMat, first guess at the structure, which DFT may not use (19 atoms): 13 s on 4 vCPUs (AMD EPYC).", "r²SCAN single point, 3 runs (19 atoms): from 21 s (5×5×5 k-mesh, light settings) to 59 s (108 k-points, spin-polarised, light settings) on 4 vCPUs (Intel Xeon), summing to 1.9 min.", "r²SCAN single point, 7 runs (spin-polarised): from 11 s (19 atoms, 5×5×5 k-mesh, light settings) to 2.4 min (38 atoms, 128 k-points) on 16 vCPUs, summing to 5.4 min.", "r²SCAN relaxation, 2 runs (spin-polarised, 5 steps): 16 s (19 atoms, 5×5×5 k-mesh) and 75 s (38 atoms, 54 k-points) on 16 vCPUs.", "r²SCAN single point (19 atoms, 5×5×5 k-mesh, spin-polarised, light settings): 4.6 min on 16 vCPUs (Intel Xeon).", "r²SCAN single point with band energies (19 atoms, 256 k-points, bands at 59 k-points, spin-polarised): 45 s on 16 vCPUs (Intel Xeon).", "Together these used 3.4 vCPU-hours."]}}